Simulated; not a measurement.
{"formula": "CaScO(BO3)", "space_group": "Pnma", "property": "Seebeck coefficient against doping and temperature", "of": {"carriers": "holes"}, "method": {"name": "Boltzmann equation at a constant relaxation time, on r²SCAN's bands with spin–orbit coupling", "program": "The DFT code and BoltzTraP2 26.3.1", "known_error": "In our only tests with gaps over 1 eV in r²SCAN, on three oxides and TiCoSb, whose gaps reach 2.2 eV, it fell short of all 14 measured coefficients, typically by a third. Our checks add no k-points between the lines that a note describes, so a value can occasionally be off by several times what they show, above all where many bands cross near an edge, as in a supercell."}, "notes": ["Each mass is that of one parabolic band with as many holes and the same conductivity or Seebeck coefficient.", "The values without an axis are for grains of all orientations side by side.", "While one sign of carrier conducts, the coefficient depends on how the relaxation time changes with energy, and not on its length. The second set of values has scattering in proportion to the density of states, which in doped crystals missed measurements by more, nearly always falling short, and sometimes had the wrong sign.", "Doping only moves the Fermi level in the static crystal's bands, which is crude at 10²¹ per cm³. Phonon drag and polarons are left out, and whether the crystal can be so doped or so heated isn't calculated.", "The remaining notes are on the crystal's structure and ground state.", "The gap in r²SCAN is typically 20 to 30% too narrow, by our tests."], "caution": "Some of these results are doubtful; see the notes after them.", "values": {"net_doping_per_cm3": [1e+18, 1e+19, 1e+20, 1e+21], "seebeck_coefficient_microvolt_per_K": {"300 K": [647, 449, 257, 93], "600 K": [734, 536, 339, 151], "900 K": [784, 586, 388, 196]}, "seebeck_coefficient_with_scattering_by_density_of_states_microvolt_per_K": {"300 K": [584, 387, 196, 39], "600 K": [674, 476, 279, 94], "900 K": [728, 530, 332, 142]}, "seebeck_coefficient_by_axis_microvolt_per_K": {"a": {"300 K": [642, 444, 251, 85], "600 K": [719, 520, 323, 131], "900 K": [765, 567, 369, 175]}, "b": {"300 K": [660, 462, 270, 114], "600 K": [760, 562, 365, 179], "900 K": [803, 605, 407, 212]}, "c": {"300 K": [648, 450, 258, 91], "600 K": [740, 541, 344, 160], "900 K": [797, 599, 401, 212]}}, "conductivity_over_relaxation_time_1e18_per_ohm_m_s": {"300 K": [0.0084, 0.084, 0.82, 6.7], "600 K": [0.006, 0.06, 0.59, 5.0], "900 K": [0.0043, 0.043, 0.43, 3.8]}, "conductivity_over_relaxation_time_by_axis_1e18_per_ohm_m_s": {"a": {"300 K": [0.013, 0.13, 1.3, 10], "600 K": [0.0088, 0.088, 0.86, 6.8], "900 K": [0.0058, 0.058, 0.57, 4.8]}, "b": {"300 K": [0.0046, 0.046, 0.46, 4.2], "600 K": [0.0039, 0.039, 0.39, 3.6], "900 K": [0.0032, 0.032, 0.31, 2.9]}, "c": {"300 K": [0.0073, 0.073, 0.71, 5.8], "600 K": [0.0053, 0.053, 0.52, 4.5], "900 K": [0.004, 0.04, 0.4, 3.6]}}, "fermi_level_below_the_valence_band_top_eV": {"300 K": [-0.13, -0.07, -0.01, 0.09], "600 K": [-0.33, -0.21, -0.09, 0.05], "900 K": [-0.55, -0.37, -0.19, 0.0]}, "conductivity_mass_in_electron_masses": {"300 K": [3.4, 3.4, 3.4, 4.2], "600 K": [4.7, 4.7, 4.8, 5.7], "900 K": [6.5, 6.5, 6.6, 7.5]}, "seebeck_mass_in_electron_masses": {"300 K": [3.3, 3.3, 3.3, 3.3], "600 K": [3.2, 3.2, 3.2, 3.1], "900 K": [3.2, 3.2, 3.2, 3.1]}, "highest_power_factor_over_relaxation_time_1e10_W_per_m_K2_s": {"300 K": 7.1, "600 K": 12, "900 K": 15}, "doping_at_that_power_factor_per_cm3": {"300 K": 4e+20, "600 K": 7e+20, "900 K": 1e+21}, "seebeck_coefficient_at_that_power_factor_microvolt_per_K": {"300 K": 152, "600 K": 181, "900 K": 196}, "gap_of_these_bands_eV": 4.83}, "structure": {"cell": {"a": 10.273, "b": 3.349, "c": 9.386}, "sites": [["Ca", "4c", 0.089, 0.25, 0.1563], ["Sc", "4c", 0.1085, 0.25, 0.5733], ["B", "4c", 0.1967, 0.25, 0.8649], ["O", "4c", 0.0028, 0.25, 0.3839], ["O", "4c", 0.0636, 0.25, 0.8751], ["O", "4c", 0.2577, 0.25, 0.7339], ["O", "4c", 0.2682, 0.25, 0.9897]], "relaxed_in": "r²SCAN", "starting_structure": "a measured one from the Crystallography Open Database"}, "ground_state": {"method": "r²SCAN", "program": "dft", "energy_above_hull_meV_per_atom": 0, "magnetic_order": "none"}, "notes_on_the_results": {"notes": ["The bands have a gap of 4.83 eV, against a gap of 4.83 eV without spin–orbit coupling.", "Within 0.3 eV of their top, the valence bands have maxima at Γ (one valley) and at a point near k = (0.28, 0, 0) (2 valleys, 0.30 eV lower). Here k is in the reciprocal axes of the conventional cell. Valleys with a barrier of under 15 meV between them count as one. Where two bands cross, the interpolation can make the crossing look like a valley.", "The sums count the calculated bands' states within 1.2 eV of the band edges, with BoltzTraP2's limit on the Fermi function's argument (fd._FD_XMAX) set to 60. For the second set, our script finds the mean squared velocity at each energy in bins of 0.005 meV, on up to eight randomly shifted k-meshes.", "BoltzTraP2 interpolated the bands from 231 k-points that symmetry leaves distinct, and misses further points near the edges by about 1 meV. The crystal's lattice planes lie up to 10.3 Å apart, so each k-point near a band edge was put on a line of 12 across the zone, at right angles to those planes. As a check, the sums were repeated with lines of half as many, and with a Fourier series that is smoother from one line to the next, each time with other random shifts. That changes the given tables of Seebeck coefficients and conductivities by 5% or less, with a coefficient's size taken as at least 86 μV/K and at most 500.", "The highest power factor is sought among the dopings of 10¹⁷ to 10²¹ per cm³ that give the coefficient the carriers' own sign, and leave the Fermi level within 0.5 eV of the gap. At 900 K it is still rising at one of those limits."]}, "run_times": {"this_property": ["r²SCAN+SOC single point with band energies, 3 runs (28 atoms, 32 k-points): from 37 s (bands at 32 k-points) to 2.8 min (bands at 155 k-points) on 16 vCPUs, summing to 4.8 min.", "BoltzTraP2, band interpolation and Boltzmann transport, 3 runs (28 atoms, 24 bands): from 23 s (231 irreducible k-points) to 25 s (124 irreducible k-points) on 4 vCPUs (AMD EPYC), summing to 72 s.", "BoltzTraP2, band interpolation and search for valleys (28 atoms, 24 bands, 82 irreducible k-points): 2 s on 4 vCPUs (Intel Xeon).", "Together these used 81 vCPU-minutes."]}}